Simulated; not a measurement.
{"step": "CCHCHCHC* → CHCHCHC* + C*", "face": "Ru(0001)", "about": "Part of a network of reactions for the thermal atomic layer deposition of Ru on itself. The slab was cut from the crystal at rev-vdW-DF2's lattice (a = 2.711, c = 4.276 Å), and is 6.4 Å thick, with its lowest 50% of atoms held. In rev-vdW-DF2's tests of this slab with Cl, CO and an adatom, a finer k-mesh than the energies' moved an energy of adsorption by up to 0.01 eV (0.5%), a wider cell (where the site was the same) by 0.01 eV (0.6%), and more held layers by 0.07 eV (3.3%), where the percentages are of those energies' mean size.", "method": "Plane-wave PAW DFT in our DFT code. rev-vdW-DF2 made the structures and vibrations, from starts that learned potentials proposed, and r²SCAN+rVV10, optB88-vdW and RPBE are single points on those structures. optB88-vdW is close kin to rev-vdW-DF2, so their agreement shows little, and RPBE has no dispersion, so it binds large fragments too weakly. A star marks what is adsorbed. Each fragment is alone in its cell on a clean face, where a film that grows is crowded and rough. Energies are electronic, with no zero-point energy unless they say so. The slab is Ru64, with its lowest 32 atoms held, in a cell of 1.02 nm² by 22.5 Å, with a dipole correction. Its k-mesh is 2×2 shifted for structures and 3×3 shifted for energies, which are extrapolated from a Gaussian smearing of 0.2 eV. Each energy had a search for lower electronic states. rev-vdW-DF2's also tested for a magnet, and the other methods have spin only where it found one. Wavenumbers are with the slab held still, so by the reduced mass the stretch of a bond to one of its atoms is too low, by up to about half where that atom is much the lighter. Reactants and products are each at their lowest found, and apart, from runs that aren't among those timed here. Atoms count as bonded within 1.22 times the sum of their covalent radii plus 0.1 Å, and hollows of different stacking aren't told apart.", "search": "The learned potential PET-MAD began 18 scans and 40 guesses with the bonds half made, and refined the lowest, which it also tried at 24 other places. DFT tried 2 of the lowest paths, and a lower one may exist. Moves between sites and conformers are taken to be faster than the step. One calculator jumped between all these structures, which is the likely cause of any warning on its trajectory's energy.", "known_errors": ["Against 15 barriers of small molecules on Ru, Rh, Ir and NiAl, derived from measurements (three are those of functionals that match molecular beams, one of them RPBE), the mean absolute error was 0.41 eV (46% of the mean size) in rev-vdW-DF2, 0.50 (55%) in r²SCAN+rVV10, 0.35 (39%) in optB88-vdW and 0.16 (18%) in RPBE. On average rev-vdW-DF2 put the 7 from the gas 0.56 eV (77%) too low, the 5 splittings on the surface 0.29 eV (31%) too low and the 3 recombinations 0.28 eV (22%) too high. In rev-vdW-DF2, 29 differences between them of over 0.2 eV (0.87 on average) were 58% off, and 86% had the right sign. So rev-vdW-DF2 missed our pass mark (0.2 eV and 25%, with differences under 50% off and 85% right in sign). RPBE met it. Trends between faces are barely tested. No measured case had a halogen, a precursor or a large ligand, or was on Mo or a silicide.", "A random 162 steps were searched again on PET-MAD alone, about three times as hard and from another seed. In rev-vdW-DF2 its top was over 0.1 eV lower (about 14% of a typical barrier) in 24, and that much higher in 11. Only 10 of the lower ones were converged saddles that lead to the products, and those were at most 0.5 eV lower.", "As a test of the program alone, VASP made r²SCAN+rVV10 single points on the same structures for 1099 steps of smaller fragments without spin. Its barriers differed from our DFT code's by a mean 0.004 eV (0.6% of their mean size), and by at most 0.03."], "outcome": "The top is a saddle that was converged on DFT's forces, with a negative curvature along its mode. DFT relaxations from its two sides gave the structures before and after it. Those could stop at 0.05 eV/Å, so either may be a shelf and no true minimum.", "top_above_the_reactants_eV": {"rev-vdW-DF2": 1.68, "r²SCAN+rVV10": 1.73, "optB88-vdW": 1.66, "RPBE": 1.67, "range": "0.07 eV, 4% of their mean size (0.07 eV without RPBE)"}, "reaction_energy_eV": {"rev-vdW-DF2": 0.32, "r²SCAN+rVV10": 0.22, "optB88-vdW": 0.41, "RPBE": 0.42, "range": "0.20 eV, 58% of their mean size (0.19 eV without RPBE)", "signs": "agree"}, "rates": {"about": "By transition-state theory, at kT/h over the highest in free energy of the top and the two sides, with no tunnelling, diffusion or count of equivalent paths. Where two fragments meet, a constant is per site, and is to be multiplied by both coverages. The adsorbate's atoms vibrate harmonically on a rigid slab, with imaginary modes and those under 50 cm⁻¹ raised to that, which understates the entropy of what is loosely bound.", "°C": [200, 300, 400], "forward": {"rev-vdW-DF2_zero_point_change_to_the_top_eV": -0.08, "rev-vdW-DF2_prefactor_over_the_top_at_300_°C_per_s": "7.3e+12", "log10_rate_constant_per_s": {"rev-vdW-DF2": [-4.2, -1.2, 0.9], "r²SCAN+rVV10": [-4.7, -1.6, 0.6], "optB88-vdW": [-4.0, -1.0, 1.1], "RPBE": [-4.1, -1.1, 1.1], "range": [0.7, 0.6, 0.5], "range_without_RPBE": [0.7, 0.6, 0.5]}}, "backward": {"rev-vdW-DF2_zero_point_change_to_the_top_eV": 0.03, "rev-vdW-DF2_prefactor_over_the_top_at_300_°C_per_s": "8.4e+12", "log10_rate_constant_per_s": {"rev-vdW-DF2": [-1.9, 0.7, 2.5], "r²SCAN+rVV10": [-3.4, -0.6, 1.5], "optB88-vdW": [-0.7, 1.7, 3.4], "RPBE": [-0.7, 1.7, 3.4], "range": [2.7, 2.3, 1.9], "range_without_RPBE": [2.7, 2.3, 1.9]}}}, "in_rev-vdW-DF2": {"apart": {"CCHCHCHC*": "C to 3 Ru (×2); C to 1 Ru (×2)", "C*": "C to 3 Ru", "CHCHCHC*": "C to 3 Ru (×2); C to 1 Ru (×2)"}, "along_the_path": {"before": {"eV_against_the_top_on_the_structures_mesh": -1.69, "parting_C1–C2_Å": 1.43, "bonded": "C to 3 Ru (×2); C to 1 Ru (×2)"}, "top": {"eV_against_the_top_on_the_structures_mesh": 0.0, "parting_C1–C2_Å": 2.26, "bonded": "C to 3 Ru (×2); C to 1 Ru (×2)"}, "after": {"eV_against_the_top_on_the_structures_mesh": -0.54, "parting_C1–C2_Å": 2.93, "bonded": "C to 3 Ru (×2); C to 2 Ru; C to 1 Ru (×2)"}}, "at_the_top": {"bonds_to_the_slab_Å": {"C1–Ru(s)": [1.9, 1.92, 1.98], "C2–Ru(s)": [2.07], "C6–Ru(s)": [2.28], "C8–Ru(s)": [2.0, 2.01, 2.07]}, "own_bonds_Å": {"C2–H3": 1.1, "C2–C4": 1.38, "C4–H5": 1.1, "C4–C6": 1.45, "C6–H7": 1.1, "C6–C8": 1.43}, "bader_charge_e": -1.18, "bader_charges_e": {"C1": -0.54, "C2": -0.2, "H3": 0.05, "C4": -0.01, "H5": 0.04, "C6": -0.09, "H7": 0.05, "C8": -0.48}, "work_function_eV": {"clean": 5.3, "with_it": 4.86}, "d_band_centre_of_the_bonded_atoms_when_clean_eV": -1.46, "largest_move_of_a_slab_atom_Å": 0.16, "wavenumbers_cm-1": "199i 186 215 292 363 419 470 480 525 543 562 694 731 843 892 951 1110 1179 1251 1322 1439 3000 3027 3032", "structure_Å": "C1 0.00 0.00 1.13; C2 0.47 2.00 2.09; H3 -0.37 2.37 2.70; C4 1.67 1.82 2.74; H5 1.77 2.25 3.75; C6 2.85 1.15 2.23; H7 3.76 1.31 2.81; C8 2.87 0.06 1.30; Ru(s) -1.37 -0.80 0.08; Ru(s) 1.46 -0.78 0.15; Ru(s) 0.08 1.68 0.09; Ru(s) 2.85 1.68 0.01; Ru(s) 4.22 -0.77 0.09"}}, "run_times": ["a search for a fragment's poses with the learned potential PET-MAD (72 atoms): 224 s on 16 vCPUs (AMD EPYC).", "a search for a step's saddles with the learned potential PET-MAD (72 atoms): 347 s on 16 vCPUs (AMD EPYC).", "rev-vdW-DF2 search for a saddle and its ends in our DFT code, with the learned potential PET-MAD choosing the steps (72 atoms): 394 s on 16 vCPUs (AMD EPYC).", "rev-vdW-DF2 relaxation of a slab in our DFT code (64 atoms): 29 s on 16 vCPUs (AMD EPYC).", "rev-vdW-DF2 single point on a slab in our DFT code, with a search for lower electronic states, 3 runs (64 to 72 atoms): 16 to 310 s each on 16 vCPUs (AMD EPYC).", "r²SCAN+rVV10 single point on a slab in our DFT code, with a search for lower electronic states, 2 runs (64 to 72 atoms): 114 to 130 s each on 16 vCPUs (AMD EPYC).", "optB88-vdW single point on a slab in our DFT code, with a search for lower electronic states, 2 runs (64 to 72 atoms): 32 to 38 s each on 16 vCPUs (AMD EPYC).", "RPBE single point on a slab in our DFT code, with a search for lower electronic states, 2 runs (64 to 72 atoms): 24 to 34 s each on 16 vCPUs (AMD EPYC).", "rev-vdW-DF2 force constants of an adsorbate by finite differences in our DFT code, 2 runs (72 atoms): 261 to 293 s each on 16 vCPUs (AMD EPYC)."]}